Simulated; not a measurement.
{"formula": "CsSb(PO4)2", "space_group": "P-3", "property": "Seebeck coefficient against doping and temperature", "of": {"carriers": "holes"}, "method": {"name": "Boltzmann equation at a constant relaxation time, on HSE06's bands with spin–orbit coupling, as our own script fitted them to its levels and r²SCAN's", "program": "The DFT code and BoltzTraP2 26.3.1", "known_error": "In our only tests with gaps over 1 eV in r²SCAN, on three oxides and TiCoSb, whose gaps reach 2.2 eV, it fell short of all 14 measured coefficients, typically by a third. Our checks add no k-points between the lines that a note describes, so a value can occasionally be off by several times what they show, above all where many bands cross near an edge, as in a supercell."}, "notes": ["Each mass is that of one parabolic band with as many holes and the same conductivity or Seebeck coefficient.", "The values without an axis are for grains of all orientations side by side.", "While one sign of carrier conducts, the coefficient depends on how the relaxation time changes with energy, and not on its length. The second set of values has scattering in proportion to the density of states, which in doped crystals missed measurements by more, nearly always falling short, and sometimes had the wrong sign.", "Doping only moves the Fermi level in the static crystal's bands, which is crude at 10²¹ per cm³. Phonon drag and polarons are left out, and whether the crystal can be so doped or so heated isn't calculated.", "The remaining notes are on the crystal's structure and ground state.", "The gap in r²SCAN is typically 20 to 30% too narrow, by our tests."], "caution": "Some of these results are doubtful; see the notes after them.", "values": {"net_doping_per_cm3": [1e+18, 1e+19, 1e+20, 1e+21], "seebeck_coefficient_microvolt_per_K": {"300 K": [735, 537, 343, 168], "600 K": [816, 618, 420, 224], "900 K": [850, 651, 453, 254]}, "seebeck_coefficient_with_scattering_by_density_of_states_microvolt_per_K": {"300 K": [623, 426, 235, 85], "600 K": [747, 549, 352, 166], "900 K": [807, 609, 411, 218]}, "seebeck_coefficient_by_axis_microvolt_per_K": {"a": {"300 K": [731, 533, 340, 167], "600 K": [816, 617, 419, 223], "900 K": [849, 650, 452, 253]}, "c": {"300 K": [737, 539, 345, 168], "600 K": [817, 619, 420, 224], "900 K": [850, 652, 453, 255]}}, "conductivity_over_relaxation_time_1e18_per_ohm_m_s": {"300 K": [0.0069, 0.069, 0.68, 6.1], "600 K": [0.0044, 0.044, 0.44, 4.1], "900 K": [0.0031, 0.031, 0.31, 2.9]}, "conductivity_over_relaxation_time_by_axis_1e18_per_ohm_m_s": {"a": {"300 K": [0.0039, 0.039, 0.38, 3.4], "600 K": [0.0025, 0.025, 0.24, 2.2], "900 K": [0.0017, 0.017, 0.17, 1.6]}, "c": {"300 K": [0.013, 0.13, 1.3, 12], "600 K": [0.0084, 0.084, 0.83, 7.7], "900 K": [0.0059, 0.059, 0.59, 5.5]}}, "fermi_level_below_the_valence_band_top_eV": {"300 K": [-0.15, -0.09, -0.02, 0.05], "600 K": [-0.37, -0.25, -0.13, -0.01], "900 K": [-0.62, -0.44, -0.26, -0.08]}, "conductivity_mass_in_electron_masses": {"300 K": [4.1, 4.1, 4.1, 4.6], "600 K": [6.4, 6.4, 6.4, 6.9], "900 K": [9.1, 9.1, 9.1, 9.7]}, "seebeck_mass_in_electron_masses": {"300 K": [6.5, 6.5, 6.6, 7.2], "600 K": [6.1, 6.1, 6.1, 5.9], "900 K": [5.3, 5.3, 5.2, 5.1]}, "highest_power_factor_over_relaxation_time_1e10_W_per_m_K2_s": {"300 K": 17, "600 K": 20, "900 K": 19}, "doping_at_that_power_factor_per_cm3": {"300 K": 1e+21, "600 K": 1e+21, "900 K": 1e+21}, "seebeck_coefficient_at_that_power_factor_microvolt_per_K": {"300 K": 168, "600 K": 224, "900 K": 254}, "gap_of_these_bands_eV": 5.22}, "structure": {"cell": {"a": 4.851, "c": 9.269}, "sites": [["Cs", "1a", 0, 0, 0], ["Sb", "1b", 0, 0, 0.5], ["P", "2d", "1/3", "2/3", 0.3123], ["O", "2d", "1/3", "2/3", 0.1528], ["O", "6g", 0.0551, 0.3498, 0.3745]], "relaxed_in": "r²SCAN", "starting_structure": "a measured one from the Crystallography Open Database"}, "ground_state": {"method": "r²SCAN", "program": "dft", "energy_above_hull_meV_per_atom": 0, "magnetic_order": "none"}, "notes_on_the_results": {"notes": ["The bands are r²SCAN's, corrected by a fit to HSE06's own levels at 40 k-points. Near the edges the fit misses a point that is left out of it by about 1 meV, on average.", "The bands have a gap of 5.22 eV, against a gap of 4.09 eV in r²SCAN with spin–orbit coupling.", "Within 0.3 eV of their top, the valence bands have maxima at A (one valley), at A (one valley, 0.04 eV lower) and at a point near k = (0.33, 0.33, 0.04) (2 valleys, 0.26 eV lower). Here k is in the reciprocal axes of the conventional cell. Valleys with a barrier of under 15 meV between them count as one. Where two bands cross, the interpolation can make the crossing look like a valley.", "The sums count the calculated bands' states within 1.2 eV of the band edges, with BoltzTraP2's limit on the Fermi function's argument (fd._FD_XMAX) set to 60. For the second set, our script finds the mean squared velocity at each energy in bins of 0.005 meV, on up to eight randomly shifted k-meshes.", "BoltzTraP2 interpolated the bands from 283 k-points that symmetry leaves distinct, and misses further points near the edges by about 1 meV. The crystal's lattice planes lie up to 9.3 Å apart, so each k-point near a band edge was put on a line of 12 across the zone, at right angles to those planes. As a check, the sums were repeated with lines of half as many, and with a Fourier series that is smoother from one line to the next, each time with other random shifts. That changes the given tables of Seebeck coefficients and conductivities by 3% or less, with a coefficient's size taken as at least 86 μV/K and at most 500.", "The highest power factor is sought among the dopings of 10¹⁷ to 10²¹ per cm³ that give the coefficient the carriers' own sign, and leave the Fermi level within 0.5 eV of the gap. At 300, 600 and 900 K it is still rising at one of those limits."]}, "run_times": {"this_property": ["r²SCAN+SOC single point with band energies, 3 runs (12 atoms, 75 k-points): from 8 s (bands at 8 k-points) to 15 s (bands at 72 k-points) on 16 vCPUs (AMD EPYC), summing to 35 s.", "Gaussian-process model of a hybrid's correction to the bands, 3 runs: 1 s each on 4 vCPUs (Intel Xeon), summing to 3 s.", "HSE06+SOC single point with band energies, 2 runs (12 atoms, 32 k-points, light settings): 69 s (bands at 14 k-points) and 97 s (bands at 18 k-points) on 16 vCPUs (AMD EPYC).", "r²SCAN+SOC single point with band energies, 2 runs (12 atoms, 75 k-points): 14 s (bands at 102 k-points) and 15 s (bands at 103 k-points) on 16 vCPUs (AMD EPYC).", "BoltzTraP2, band interpolation and Boltzmann transport, 3 runs (12 atoms, 7 bands): from 10 s (283 irreducible k-points) to 12 s (142 irreducible k-points) on 4 vCPUs (AMD EPYC), summing to 33 s.", "BoltzTraP2, band interpolation and search for valleys (12 atoms, 7 bands, 84 irreducible k-points): 2 s on 4 vCPUs (AMD EPYC).", "Together these used 64 vCPU-minutes."]}}